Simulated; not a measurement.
{"formula": "SrFe(AsO4)2", "space_group": "C2/m", "property": "altermagnetism and spin splitting", "method": {"name": "r²SCAN+U (U = 2.5 eV on Fe)", "program": "dft", "known_error": "Its classing of a given order agreed with a second analysis for all 137 antiferromagnets in our tests, so it is as sure as the calculated order and structure."}, "notes": ["These values belong to the calculated collinear order, which may well not be the real one, and another order would have others.", "In the calculated order, spins are opposed in half of the Fe–Fe pairs at 4.79 Å and in all at 5.46 Å. The real crystal's pattern can be another.", "The remaining notes are on the crystal's structure and ground state.", "In our tests on oxides, the gap in r²SCAN with a U missed measured ones by 0.5 eV on average, and was about as often too wide as too narrow.", "r²SCAN+U can choose the wrong magnetic order, or give one to a crystal that really has none."], "values": {"is_altermagnet": false, "largest_spin_moment_within_a_sphere_μB": 3.38}, "structure": {"cell": {"a": 7.859, "b": 5.463, "c": 7.475, "beta": 95.24}, "sites": [["Sr", "2a", 0, 0, 0], ["Fe", "2c", 0, 0, 0.5], ["As", "4i", 0.3756, 0, 0.7147], ["O", "4i", 0.2323, 0, 0.5273], ["O", "4i", 0.3059, 0, 0.917], ["O", "8j", 0.0031, 0.2452, 0.3021]], "relaxed_in": "r²SCAN+U (U = 2.5 eV on Fe)", "starting_structure": "a guess, made by putting other elements into a structure that a learned potential had relaxed, and scaling its cell"}, "ground_state": {"method": "r²SCAN+U", "program": "dft", "energy_above_hull_meV_per_atom": 92, "magnetic_order": "antiferromagnetic"}, "notes_on_the_results": {"notes": ["It isn't an altermagnet, since a translation takes one spin's atoms to the other's, which makes the two spins' bands the same at every k-point. None of the orders that were searched is one."]}}